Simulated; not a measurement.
{"formula": "Mg4Ta2O9", "space_group": "P-3c1", "property": "relaxed structure and ground state", "method": {"name": "r²SCAN+D3", "program": "dft", "in_general": "The crystal is relaxed with density functional theory in a plane-wave PAW code, using r²SCAN+D3, with spin. That is r²SCAN, a meta-GGA functional, with the D3(BJ) correction for dispersion forces. DFT starts from a learned potential's guess (PET-MAD or PET-OMat) where that lies near the starting structure, and from the starting structure too where the guess goes far. A few collinear magnetic orders are tried wherever a moment survives, and the relaxation keeps the starting symmetry unless such an order lowers it. All this is at 0 K, for perfectly ordered crystals, without zero-point energy, spin–orbit coupling or a Hubbard U. D3 adds an attraction between pairs of atoms, whose strength goes by their elements and their numbers of neighbours. It is used with Becke–Johnson damping and without its three-body term. D4 has one, but its pair terms differ too, since they depend on charges and have other fitted numbers. In the binding between layers, chains or molecules, that difference outweighed the triples in about half of 38 crystals that we compared. For some elements the pairs' strength can change abruptly with the number of neighbours, which put steps of up to 75 meV per atom in the energies of their measured crystals as we scaled the cells. Such steps turned up with Cr, Mn, Fe, Co, Ni, Ge, Mo, Tc, Ru, Pd, In, Sn, W, Re, Tl and Pb, though seldom with some of them."}, "values": {"volume_Å3_per_atom": 10.65, "density_g_per_cm3": 6.27, "formation_energy_eV_per_atom": -3.133, "band_gap_eV": 4.86, "least_direct_gap_eV": 4.86, "magnetic_order": "none"}, "structure": {"cell": {"a": 5.138, "c": 13.975}, "sites": [["Mg", "4d", "1/3", "2/3", 0.0162], ["Mg", "4d", "1/3", "2/3", 0.3095], ["Ta", "4c", 0, 0, 0.1425], ["O", "6f", 0.2891, 0, 0.25], ["O", "12g", 0.0285, 0.3475, 0.9154]], "relaxed_in": "r²SCAN+D3", "starting_structure": "a measured one from the Crystallography Open Database", "before_relaxation": {"space_group": "P-3c1", "cell": {"a": 5.165, "c": 14.046}, "sites": [["Mg", "4d", "1/3", "2/3", 0.0164], ["Mg", "4d", "1/3", "2/3", 0.3085], ["Ta", "4c", 0, 0, 0.1426], ["O", "6f", 0.29, 0, 0.25], ["O", "12g", 0.033, 0.351, 0.914]]}}, "measured": ["Measured at an unlisted temperature: a = 5.165 Å and c = 14.046 Å (Halle and Müller-Buschbaum, Zeitschrift für anorganische und allgemeine Chemie, 1988; COD 2002422). The relaxed volume is 1.5% smaller. In the measured cell, the relaxed fractional coordinates put every atom within 0.03 Å of its measured place."], "notes_on_the_results": {"notes": ["Relaxed Mg₄Ta₂O₉: space group P-3c1, 30 atoms in the primitive cell, 10.65 Å³ per atom, 6.27 g/cm³", "Neighbours: Mg1 has 6 O (3 at 2.06 and 3 at 2.13 Å) [MgO₆ octahedron, angles 81 to 100°]. Mg2 has 6 O (3 at 2.02 and 3 at 2.18 Å) [MgO₆ octahedron, angles 79 to 104°]. Ta has 6 O (3 at 1.90 and 3 at 2.11 Å) [TaO₆ octahedron, uneven bonds, angles 75 to 103°]. O1 has 2 Mg at 2.02 Å and 2 Ta at 2.11 Å. O2 has 1 Ta at 1.90 Å and 3 Mg (1 at 2.06, 1 at 2.13 and 1 at 2.18 Å). The shortest Mg–Mg distance is 2.89 Å, Ta–Ta 3.00 Å and Mg–Ta 3.04 Å.", "Formation energy: −3.133 eV per atom, from hcp Mg (space group P6_3/mmc), bcc Ta (space group Im-3m) and O₂ molecules.", "Magnetism: no moments survive from a start with parallel spins.", "Band gap (r²SCAN+D3): 4.86 eV, direct, at Γ."]}, "run_times": {"this_calculation": ["r²SCAN+D3 single point (30 atoms, 36 k-points, spin-polarised): 22 s on 4 vCPUs (AMD EPYC).", "r²SCAN+D3 single point (30 atoms, 144 k-points): 8 s on 16 vCPUs (Intel Xeon).", "r²SCAN+D3 relaxation (30 atoms, 36 k-points, 6 steps): 12 s on 16 vCPUs (AMD EPYC).", "r²SCAN+D3 single point with band energies (30 atoms, 36 k-points, bands at 48 k-points): 7 s on 16 vCPUs (AMD EPYC).", "r²SCAN+D3 single point with band energies (30 atoms, 36 k-points, bands at 16 k-points): 13 s on 4 vCPUs (AMD EPYC).", "s-dftd3, D3 dispersion energies at several volumes (30 atoms): 1 s on 4 vCPUs (AMD EPYC).", "Together these used 9.6 vCPU-minutes."]}}